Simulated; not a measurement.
{"formula": "MoMn4Ga", "space_group": "F-43m", "property": "magnetic ground state among collinear orders", "method": {"name": "r²SCAN", "program": "dft", "known_error": "On metals of V to Ni other than oxides and halides in our tests, it told rightly whether a magnet has a net moment or is an antiferromagnet in 82 of 96, made strong magnets' net moments 14% too large on average, and gave moments to 13 of 22 that have no magnetic order. Its competing phases and elements may have used any of our builds. Put on one zero, their energies agreed within 0.13 meV per atom in nine of ten, but about one magnetic run in fifty ended in another state."}, "notes": ["The moments are spins alone, and a site's is that within a sphere whose radius is about 0.4 of its atom's shortest bond.", "Plain r²SCAN's moments in the antiferromagnetic metals that we tested were about right where the measured ones are large, but 1 to 2 μB too high where those are about 2 μB or less. Plain r²SCAN also gives moments, small or large, to many metals that have no magnetic order."], "caution": "Some of these results are doubtful; see the notes after them.", "structure": {"cell": {"a": 6.763}, "sites": [["Mo", "4a", 0, 0, 0], ["Mn", "16e", 0.6239, 0.6239, 0.6239], ["Ga", "4c", 0.25, 0.25, 0.25]], "relaxed_in": "r²SCAN", "starting_structure": "a calculated one from the Alexandria database"}, "values": {"magnetic_order": "antiferromagnetic", "kind_of_order_is_decided_in_this_method": true, "net_moment_μB_per_formula_unit": 0.0, "site_moments_μB": {"Mn": [2.25, -2.25]}, "list_of_orders": [{"order": "the ground state's order (spins opposed in 2/3 of the Mn–Mn pairs at 2.34 Å, none at 2.39 Å and 2/3 at 4.09 Å)", "energy_meV_per_magnetic_atom": -54}, {"order": "spins opposed in half of the Mn–Mn pairs at 2.34 Å, none at 2.39 Å, 3/4 of the Mn–Mo pairs at 2.77 Å and half of the Mn–Mn pairs at 4.09 Å (0.3 μB on Mo)", "energy_meV_per_magnetic_atom": -37}, {"order": "spins opposed in 2/3 of the Mn–Mn pairs at 2.34 Å, 2/3 at 2.39 Å and 1/3 at 4.09 Å", "energy_meV_per_magnetic_atom": -23}, {"order": "Mn opposed to Mo (spins opposed in none of the Mn–Mn pairs at 2.34 Å, none at 2.39 Å, all of the Mn–Mo pairs at 2.77 Å and none of the Mn–Mn pairs at 4.09 Å) (0.9 μB on Mo and 1.6 μB on Mn)", "energy_meV_per_magnetic_atom": 0}]}, "ground_state": {"method": "r²SCAN", "program": "dft", "energy_above_hull_meV_per_atom": 254}, "notes_on_the_results": {"notes": ["By their coarse meshes of k-points, the list's energies can be several meV off.", "Spins are opposed in 2/3 of the Mn–Mn pairs at 2.37 Å and in none at 2.41 Å. The spins form (100) layers 1.7 Å apart, two up and two down.", "This is the lowest state found from 15 collinear starts. The list's distances and energies, per Mn, are from rougher runs with fewer k-points, on the structure relaxed from parallel spins. With the two compared states relaxed and with the full k-points, this state lies 74 meV per Mn below the state that parallel spins led to. Some spins of a parallel start turned over by themselves, so there is no relaxed parallel state to compare with. The list leaves out further states, from −6.1 up.", "In its magnetic order, a distortion strains the crystal by up to 0.7% and shifts atoms by up to 0.04 Å, which is averaged out in the structure that is given."]}}